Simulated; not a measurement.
{"formula": "RbAuSe", "space_group": "Cmcm", "property": "band gap", "method": {"name": "HSE06, without phonons or spin–orbit coupling, but for the values that name the coupling", "program": "dft", "known_error": "In our tests on 150 semiconductors to which it gave 1 to 4 eV, HSE06 missed the measured gap by 0.3 eV on average, and was up to about 1 eV too narrow in ionic ones."}, "notes": ["HSE06's band edges were sought on its k-mesh, at points where the ground state's bands lie at or near their edges, and where its own levels pointed to a narrower gap. So a place that symmetry doesn't fix is usually taken from those bands, and is only rough.", "The change that spin–orbit coupling makes to the gap is from HSE06 made self-consistent with it.", "In our tests on 16 gaps under 4 eV, HSE06 with the coupling was 0.2 eV narrower than measured on average, and it can be 1 eV narrower in an ionic crystal.", "Coordinates of k are in the reciprocal axes of the conventional cell."], "structure": {"cell": {"a": 6.719, "b": 8.348, "c": 6.688}, "sites": [["Rb", "4c", 0, 0.3686, 0.25], ["Au", "4a", 0, 0, 0], ["Se", "4c", 0, 0.788, 0.25]], "relaxed_in": "r²SCAN+rVV10", "starting_structure": "a measured one from the Crystallography Open Database"}, "values": {"band_gap_eV": 2.66, "gap_type": "indirect", "valence_top_at": "zone-boundary point k = (0, 1, 0)", "conduction_bottom_at": "near k = (0, 0.15, 0)", "least_direct_gap_eV": 2.99, "least_direct_gap_at": "near k = (0, 0.15, 0)", "band_gap_with_spin_orbit_eV": 2.55, "least_direct_gap_with_spin_orbit_eV": 2.88}, "ground_state": {"method": "r²SCAN+rVV10", "program": "dft", "energy_above_hull_meV_per_atom": 0, "band_gap_eV": 2.1, "band_gap_with_spin_orbit_eV": 2.0, "magnetic_order": "none"}, "run_times": {"this_property": ["HSE06 single point with band energies, 2 runs (6 atoms): 10 s (3×3×3 k-mesh, bands at 2 k-points) and 19 s (64 k-points, bands at 3 k-points) on 16 vCPUs (AMD EPYC).", "HSE06+SOC single point with band energies (6 atoms, 3×3×3 k-mesh, bands at 2 k-points): 51 s on 16 vCPUs (AMD EPYC).", "Together these used 21 vCPU-minutes."]}}